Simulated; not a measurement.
{"formula": "Pd6PtGe2", "space_group": "R-3m", "property": "relaxed structure and formation energy", "method": {"name": "r²SCAN", "program": "dft", "known_error": "On alloys and other crystals with few anions or none in our tests, it missed measured formation enthalpies by 0.05 eV per atom and volumes by 1.5% on average. Its competing phases and elements may have used any of our builds. Put on one zero, their energies agreed within 0.13 meV per atom in nine of ten, but about one magnetic run in fifty ended in another state."}, "notes": ["A learned potential took the relaxation's first steps, and DFT finished it. No distortion of lower symmetry was looked for, except any that an order of spins or orbitals brings, so the crystal may be unstable against one.", "The values with spin–orbit coupling rest on a further run, with no atom moved. All the others leave it out.", "The hull is built from a list of measured and predicted phases of these elements, in the same method. Most of those were relaxed by a learned potential and then loosely by DFT, which in a few left the potential's cell as it was.", "In our tests the cohesive energies of 22 transition metals missed by 0.4 eV per atom on average, and a compound carries its elements' errors in proportion.", "The states at the Fermi level are averaged over about 0.1 eV.", "A label such as Pd1 counts that element's sites, in the structure's order.", "The formation energy is relative to fcc Pd (ferromagnetic in r²SCAN, unlike the real metal; the moments lower that metal by about 10 meV per Pd atom), fcc Pt and diamond Ge.", "Our list of phases has no other structure of this formula, so none was compared."], "caution": "Some of these results are doubtful; see the notes after them.", "structure": {"cell": {"a": 4.346, "c": 25.447}, "sites": [["Pd", "6c", 0, 0, 0.1947], ["Pd", "6c", 0, 0, 0.3013], ["Pd", "6c", 0, 0, 0.4159], ["Pt", "3a", 0, 0, 0], ["Ge", "6c", 0, 0, 0.0988]], "relaxed_in": "r²SCAN", "before_relaxation": {"source": "a calculated one from the Alexandria database", "space_group": "R-3m", "cell": {"a": 4.386, "c": 25.671}, "sites": [["Pd", "6c", 0, 0, 0.1948], ["Pd", "6c", 0, 0, 0.3017], ["Pd", "6c", 0, 0, 0.4157], ["Pt", "3a", 0, 0, 0], ["Ge", "6c", 0, 0, 0.0989]]}}, "values": {"formation_energy_eV_per_atom": -0.316, "energy_above_hull_meV_per_atom": 74, "cohesive_energy_eV_per_atom": 4.54, "band_gap_eV": 0.0, "states_at_fermi_level_per_eV_per_atom": 0.41, "unenhanced_sommerfeld_coefficient_mJ_per_K2_per_mol_of_atoms": 0.97, "density_g_per_cm3": 11.71, "volume_Å3_per_atom": 15.42, "magnetic_order": "none", "formation_energy_with_spin_orbit_eV_per_atom": -0.311, "band_gap_with_spin_orbit_eV": 0.0, "states_at_fermi_level_with_spin_orbit_per_eV_per_atom": 0.42, "dimensions_of_bonding": 3, "is_polar": false, "nearest_neighbours_Å": {"Pd–Ge": 2.44, "Pt–Ge": 2.51, "Pd–Pt": 2.64}, "neighbours": {"Pd1": "4 Ge (1 at 2.44 and 3 at 2.71 Å) and 7 Pd (1 at 2.71 and 6 at 2.89 Å)", "Pd2": "3 Pt at 2.64 Å, 8 Pd at 2.71 to 2.99 Å and 3 Ge at 3.03 Å", "Pd3": "3 Ge at 2.54 Å and 7 Pd (3 at 2.82, 3 at 2.89 and 1 at 2.92 Å)", "Pt": "2 Ge at 2.51 Å and 6 Pd at 2.64 Å", "Ge": "10 Pd at 2.44 to 3.03 Å and 1 Pt at 2.51 Å"}, "lowest_mixture_of_other_formulas": [{"formula": "Pd3Ge", "space_group": "Pnma", "share_of_atoms": 0.889, "formation_energy_eV_per_atom": -0.439, "structure_is_by_analogy": true}, {"formula": "Pt", "share_of_atoms": 0.111}], "energy_above_that_mixture_meV_per_atom": 74}, "notes_on_the_results": {"notes": ["In a separate calculation of its elastic constants at 0 K, a strain lowered the structure's energy, so it came out mechanically unstable. These values are for it undistorted.", "No lower state came from starting with parallel or opposed spins."]}, "run_times": {"relaxation_and_ground_state": ["The learned potential PET-MAD, first guess at the structure, which DFT may not use (9 atoms): 15 s on 4 vCPUs (AMD EPYC).", "r²SCAN single point, 6 runs (9 atoms): from 12 s (256 k-points, light settings) to 31 s (722 k-points) on 4 vCPUs (Intel Xeon), summing to 2.0 min.", "r²SCAN single point, 3 runs (18 atoms, 128 k-points, spin-polarised, light settings): 5 to 28 s each on 16 vCPUs, summing to 58 s.", "r²SCAN relaxation (9 atoms, 338 k-points, 6 steps): 13 s on 16 vCPUs (Intel Xeon).", "r²SCAN single point with band energies (9 atoms, 392 k-points, bands at 180 k-points): 7 s on 16 vCPUs (AMD EPYC).", "r²SCAN single point with density of states (9 atoms, 196 k-points, 1,568-point k-mesh for the density of states): 21 s on 16 vCPUs (Intel Xeon).", "r²SCAN+SOC single point with density of states (9 atoms, 196 k-points, 1,568-point k-mesh for the density of states): 18 s on 16 vCPUs (AMD EPYC).", "Together these used 40 vCPU-minutes."]}}